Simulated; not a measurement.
{"formula": "NiGa", "space_group": "P6/mmm", "property": "optical response and colour of a metal", "method": {"name": "r²SCAN", "program": "dft", "known_error": "In our tests on 21 metals, its reflectance near 633 nm missed the measured one by 4 percentage points in the median, but by 19 to 28 in copper, TiN and AuAl₂, and in an earlier test by 38 in VN."}, "notes": ["The spectrum is that of independent particles, without local fields or spin–orbit coupling. The free electrons' damping isn't calculated, but taken as 0.1 eV. The transitions between bands are smeared by 0.1 eV, and their lifetimes, which would smooth peaks and dips, are left out.", "A reflectance is a flat surface's at normal incidence, and the colour is that of its mirror reflection in daylight. They and ε are means over polarisations. The film is free-standing and has that mean ε, and the sunlight is AM1.5G. The sphere is far smaller than the wavelength, and a value for a range is a mean over photon energy.", "The lowest plasmon is taken as the first energy at which ε₁ rises through zero with an ε₂ under 2, or under 5 if that zero is sharp. The strongest peak of energy loss can lie far higher. Over 8 eV ε₁ often grazes zero, so the plasmon can be many eV wide, and another zero could have counted. Its energy hasn't been tested against measurement."], "values": {"unscreened_plasma_energy_of_free_electrons_eV": 5.6, "least_unscreened_plasma_energy_over_polarisations_eV": 3.08, "polarisation_of_plasmon_and_onset": "along c", "lowest_plasmon_eV": 14.75, "interband_onset_eV": null, "reflectance_percent": {"450 nm": 52, "550 nm": 60, "633 nm": 65, "650 nm": 65}, "permittivity_at_633_nm": {"ε1": -8.1, "ε2": 19}, "interband_ε2": {"0.5 eV": 19, "0.75 eV": 18, "1 eV": 26, "1.25 eV": 31, "1.5 eV": 32, "2 eV": 18, "3 eV": 9.7, "5 eV": 11}, "plasmonic_quality_−ε1/ε2_at_633_nm": 0.42, "colour_CIELAB": {"L*": 82, "a*": 2, "b*": 8, "C*": 8}, "sunlight_absorbed_by_an_opaque_piece_percent": 36, "daylight_through_a_10_nm_film_percent": 29, "width_of_hyperbolic_range_eV": 0.0, "absorption_of_a_small_sphere_in_water_um2_per_um3": {"400 to 700 nm": 21, "700 to 1350 nm": 3.2}, "mean_interband_ε2_from_800_to_2500_nm": 26}, "structure": {"cell": {"a": 4.911, "c": 3.983}, "sites": [["Ni", "3f", 0.5, 0, 0], ["Ga", "1a", 0, 0, 0], ["Ga", "2d", "1/3", "2/3", 0.5]], "relaxed_in": "r²SCAN", "starting_structure": "a calculated one from the Alexandria database"}, "ground_state": {"method": "r²SCAN", "program": "dft", "energy_above_hull_meV_per_atom": 0, "magnetic_order": "none"}, "notes_on_the_results": {"notes": ["The free electrons' plasma energy is 5.60 eV (3.1 across c and 8.7 along c). The plasmon is given for light polarised along c, where the crystal conducts best. That polarisation's ε₁ first rises through zero at 3.77 eV, but with an ε₂ of 6.8 that is too damped to count as a plasmon. The lowest zero that is sharp, or has little loss, is the plasmon at 14.75 eV.", "Up to 8 eV, the mean ε₂ of the transitions between bands has local peaks of 33 at 1.4 eV and 11 at 4.9 eV. For light polarised along c, the ε₂ of the transitions between bands is already over 1 at 0.3 eV, the lowest energy that is looked at, so no onset is given. A clear window, in which it stays under 1 just above the plasmon, is looked for only where the plasmon lies under 5 eV.", "At 633 nm, by axis, ε is −5.6 + 23i across c and −13 + 11i along c. Depending on the polarisation, it reflects 61% across c and 73% along c, a contrast of 12 points.", "The absorption of a small sphere of it in water has no strong, clear peak between 0.5 and 5 eV, but rises to 50 μm² per μm³ by 5 eV. The sphere's plasmon needs ε₁ near −3.5 and a small ε₂.", "From 0.44 eV to 1.48 eV, ε₁ is negative for one polarisation and positive for another, and that is the widest of several such stretches. But to count as hyperbolic it has to be larger in size than ε₂ in both, and no such range is 0.05 eV wide. Within that stretch it comes nearest at 0.80 eV, where ε is 25 + 27i across c and −103 + 22i along c."]}, "run_times": {"this_property": ["r²SCAN single point with independent-particle optics (6 atoms, 891 k-points, 91 bands, k·p interpolation between the k-points): 71 s on 4 vCPUs (AMD EPYC)."]}}